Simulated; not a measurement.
{"formula": "KLaS2", "space_group": "R-3m", "property": "point defect", "of": {"defect": "K on La's site"}, "method": {"name": "DD-RSH-CAM supercell at one k-point, with the atoms held where r²SCAN+rVV10 left them after a search in PBEsol, and corrected for its size", "program": "VASP 6.6.1, with our DFT code for the band gap and the permittivities, and pydefect 0.10.1 for the correction"}, "notes": ["Charges from +2 to −2 were calculated, in a supercell of 48 atoms whose images lie 11.5 Å apart. There, at one mean-value k-point, away from Γ, VASP relaxed 15 defect structures with PBEsol, and then, with r²SCAN+rVV10, the best at each charge that the defect held. A relaxation stops, often at its first step in the second functional, once it is predicted to gain under 4 meV more in the first or 8 meV in the second, and that gain is counted. One that runs out of steps may have up to 50 meV left. The size correction (after Kumagai and Oba) uses a static permittivity of 7.2 to 13.9 by axis.", "VASP then ran DD-RSH-CAM on four of the defect's structures and on the perfect cell, with the atoms held. Those are the states that were stable in r²SCAN or might become so, and the hybrid hasn't tested any other charge. The valence-band top is the perfect cell's highest level, moved by r²SCAN's step from its k-point to the true top, and the gap of 4.2 eV is DD-RSH-CAM's by our DFT code. DD-RSH-CAM's share of exact exchange falls from 100% at short range to 23% at long range, which is the inverse of the crystal's electronic permittivity, and is half way between at 0.4 Å.", "The remaining notes are on the crystal's structure and ground state.", "The gap in r²SCAN+rVV10 is typically 20 to 30% too narrow, by our tests."], "caution": "Some of these results are doubtful; see the notes after them.", "structure": {"cell": {"a": 4.273, "c": 21.747}, "sites": [["K", "3a", 0, 0, 0], ["La", "3b", 0, 0, 0.5], ["S", "6c", 0, 0, 0.2374]], "relaxed_in": "r²SCAN+rVV10", "starting_structure": "a measured one from the Crystallography Open Database"}, "values": {"stable_charges": null, "transition_levels": null}, "ground_state": {"method": "r²SCAN+rVV10", "program": "our DFT code", "energy_above_hull_meV_per_atom": 0, "magnetic_order": "none"}, "notes_on_the_results": {"notes": ["Its levels in DD-RSH-CAM aren't settled, since not every run finished soundly.", "Counting from the valence-band top, the study from r²SCAN+rVV10's energies, in HSE06's gap of 3.5 eV, has (0/−1) unsettled at 0.30 eV; (−1/−2) at 1.14 eV. That puts (−1/−2) 2.35 eV below HSE06's conduction-band bottom. That study's energy at a charge of −1 isn't plain r²SCAN's, whose self-interaction tends to spread a carrier. The trapped hole's energy is taken from its orbital, as calculated in the same structure without that carrier.", "These further numbers aren't settled. By DD-RSH-CAM's own states, at 0, −1 and −2, the metastable (−1/−2) lies 1.14 eV above the valence-band top, and (0/−2) lies 1.38 eV above the valence-band top."], "on_the_method": {"known_error": "This sort of defect wasn't checked systematically, but donors' levels deeper than 0.1 eV were 0.4 eV from measured ones on average, and anion vacancies' 0.2 eV."}}, "run_times": {"this_property": ["Our DFT code, r²SCAN DFPT permittivity and Born charges with their ground state (4 atoms, 108 k-points, further k-points of its own for the field's response): 13 s on 4 vCPUs (AMD EPYC).", "Our DFT code, RPA@r²SCAN dielectric matrix at one q-point with its ground state (4 atoms, 4 k-points, 1,029 empty bands, 150 eV screening cutoff): 11 s on 16 vCPUs (Intel Xeon).", "Our DFT code, DD-RSH-CAM single point (4 atoms, 108 k-points): 13 s on 16 vCPUs (Intel Xeon).", "Our DFT code, DD-RSH-CAM's screened stand-in single point with band energies (4 atoms, 108 k-points, bands at 1 k-point): 44 s on 16 vCPUs (Intel Xeon).", "Our DFT code, r²SCAN single point, 2 runs (4 atoms): 4 s (108 k-points) and 5 s (392 k-points) on 4 vCPUs (AMD EPYC).", "Our DFT code, r²SCAN single point with band energies, 2 runs (4 atoms, 108 k-points): 5 s (bands at 68 k-points) and 6 s (bands at 8 k-points) on 4 vCPUs (AMD EPYC).", "Our DFT code, HSE06 single point with band energies (4 atoms, 108 k-points, bands at 1 k-point): 20 s on 16 vCPUs (Intel Xeon).", "Our DFT code, r²SCAN single point with band energies (4 atoms, 196 k-points, bands at 4 k-points): 5 s on 4 vCPUs (Intel Xeon).", "Our DFT code, r²SCAN DFPT Γ-point phonons, permittivity and Born charges with their ground state (4 atoms, 108 k-points, further k-points of its own for the field's response): 33 s on 4 vCPUs (Intel Xeon).", "pydefect, finite-size charge corrections, 21 runs: 2 to 4 s each on 4 vCPUs, summing to 55 s.", "Its runs, timed or not, include those on the perfect crystal, and the semilocal search for the defect's structures."]}}